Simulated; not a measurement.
{"formula": "LaAlSi2", "space_group": "P-3m1", "property": "Seebeck coefficient against doping and temperature", "of": {"carriers": "holes"}, "method": {"name": "Boltzmann equation at a constant relaxation time, on HSE06's bands with spin–orbit coupling, as our own script fitted them to its levels and r²SCAN's", "program": "The DFT code and BoltzTraP2 26.3.1", "known_error": "In our tests on five undoped semimetals at 300 K, it had the wrong sign in two, and missed the measured coefficients by 8 to 79 μV/K, while it gave another, Fe₂VAl, a false gap of about 1 eV. In later tests with the DFT code on ScAs and WSi₂, whose bands overlap by over 1 eV, it had the right signs, and missed their small coefficients by up to 7 μV/K. Our only test on a doped crystal whose bands overlap by over 0.1 eV in r²SCAN was Cu₃SbSe₄, which is really a semiconductor, and there it missed measured coefficients by up to 370 μV/K."}, "notes": ["Each mass is that of one parabolic band with as many holes and the same conductivity or Seebeck coefficient. Those are of the holes alone, and count the undoped crystal's own among them.", "The values without an axis are for grains of all orientations side by side.", "While one sign of carrier conducts, the coefficient depends on how the relaxation time changes with energy, and not on its length. The second set of values has scattering in proportion to the density of states, which in doped crystals missed measurements by more, nearly always falling short, and sometimes had the wrong sign. Among undoped semimetals it had the measured sign in CoSi, NbP, NbAs, TaAs and ScAs, but on r²SCAN's bands not in Fe₂VAl.", "Doping only moves the Fermi level in the static crystal's bands, which is crude at 10²¹ per cm³. Phonon drag and polarons are left out, and whether the crystal can be so doped or so heated isn't calculated."], "caution": "Some of these results are doubtful; see the notes after them.", "structure": {"cell": {"a": 4.173, "c": 11.535}, "sites": [["La", "2c", 0, 0, 0.1833], ["Al", "2d", "1/3", "2/3", 0.4196], ["Si", "2d", "1/3", "2/3", 0.0052], ["Si", "2d", "1/3", "2/3", 0.641]], "relaxed_in": "r²SCAN", "starting_structure": "a measured one from the Crystallography Open Database"}, "values": {"seebeck_coefficient_microvolt_per_K": null}, "ground_state": {"method": "r²SCAN", "program": "dft", "energy_above_hull_meV_per_atom": 0, "magnetic_order": "none"}, "notes_on_the_results": {"notes": ["The interpolation misses further points by about 30 meV, which is more than our check allows. So the figures are only a guide, and aren't counted as this crystal's values.", "The bands are r²SCAN's, corrected by a fit to HSE06's own levels at 77 k-points. Near the edges the fit misses a point that is left out of it by about 16 meV, on average.", "The bands have an overlap of 1.70 eV, against an overlap of 1.48 eV in r²SCAN with spin–orbit coupling. A narrow gap or an overlap can change much with the method, and these results with it. HSE06 places f bands only roughly, so these results would be unreliable if the narrow f bands of La lay near a band edge, which this calculation doesn't tell.", "Within 0.3 eV of their top, the valence bands have maxima at K (2 valleys). Valleys with a barrier of under 15 meV between them count as one.", "BoltzTraP2 interpolated the bands from 737 k-points that symmetry leaves distinct, and misses further points in and around the overlap by about 30 meV.", "If the real crystal has a gap, even HSE06 may leave it too narrow or closed, since the structure was relaxed without one, which can move the bonds that set it.", "The undoped crystal's own electrons and holes change the coefficient by 10 μV/K or more up to 10²¹ per cm³ at 300 K, up to 10²¹ at 600 K and up to 10²¹ at 900 K, and the second set's often at heavier doping and lower temperature too. Those values, of which some even have their sign reversed, hang on the overlap, and on giving electrons and holes the same relaxation time.", "The undoped values hang on the overlap, and the coefficient above all on the assumption that electrons and holes have the same relaxation time. At 600 and 900 K the two sets disagree even in its sign, so the bands alone don't settle it.", "No doping that was calculated gives the coefficient the carriers' own sign, so they have no power factor."]}, "run_times": {"this_property": ["r²SCAN+SOC single point with band energies, 9 runs (8 atoms, 400 k-points): from 11 s (bands at 10 k-points) to 34 s (bands at 199 k-points) on 16 vCPUs (AMD EPYC), summing to 3.0 min.", "Gaussian-process model of a hybrid's correction to the bands, 4 runs: 1 to 2 s each on 4 vCPUs (AMD EPYC), summing to 6 s.", "HSE06+SOC single point with band energies, 3 runs (8 atoms, 50 k-points, light settings): from 7.0 min (bands at 20 k-points) to 14 min (bands at 27 k-points) on 16 vCPUs (AMD EPYC), summing to 28 min.", "BoltzTraP2, band interpolation and Boltzmann transport (8 atoms, 15 bands, 737 irreducible k-points): 40 s on 4 vCPUs (AMD EPYC).", "BoltzTraP2, band interpolation and search for valleys (8 atoms, 15 bands, 737 irreducible k-points): 31 s on 4 vCPUs (AMD EPYC).", "Together these used 8.4 vCPU-hours."]}}